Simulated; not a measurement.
{"formula": "InSb2Te4", "space_group": "R-3m", "property": "one free layer's structure and bands, and the energy to peel it off the crystal", "method": {"name": "r²SCAN+rVV10", "program": "dft", "known_error": "In our tests its exfoliation energies lay within the wide scatter of measurements for three crystals and 35% under the one measurement for a fourth, and of gapless layers only graphene has been compared, whose work function it put 0.3 eV too low."}, "notes": ["The layer's values leave out spin–orbit coupling.", "The shortest contact between the crystal's layers is Te–Te.", "The layer was relaxed with about 14 Å of vacuum between its images, keeping its symmetry, and wasn't tested for distortions or unstable vibrations. Its cell is converged to about 0.3% by its stress, with any steps made between relaxations in fixed cells.", "The space group and the ground state are the bulk crystal's, as are the sizes of the errors in the later notes, though their warnings about the method hold for the layer too."], "values": {"exfoliation_energy_meV_per_Å2": 21.8, "exfoliation_energy_meV_per_atom": 50, "layer_band_gap_eV": 0.0, "layer_states_at_fermi_level_per_eV_per_atom": 0.38, "layer_work_function_eV": 4.64, "layer_magnetic_order": "none", "layer_thickness_between_outermost_nuclei_Å": 11.06, "layer_strain_when_freed_percent": -0.5, "layer_spacing_in_the_crystal_Å": 13.94, "shortest_contact_between_layers_Å": 3.83}, "structure": {"free_layer": {"layer_group_in_its_standard_setting": "p-3m1", "cell": {"a": 4.268, "b": 4.268, "gamma": 120.0}, "columns": ["element", "x", "y", "height_Å"], "atoms": [["In", 0.0, 0.0, 0.0], ["Sb", 0.6667, 0.3333, -3.829], ["Sb", 0.3333, 0.6667, 3.829], ["Te", 0.0, 0.0, -5.531], ["Te", 0.3333, 0.6667, -1.831], ["Te", 0.6667, 0.3333, 1.831], ["Te", 0.0, 0.0, 5.531]], "relaxed_in": "r²SCAN+rVV10"}, "bulk_crystal": {"cell": {"a": 4.291, "c": 41.81}, "sites": [["In", "3a", 0, 0, 0], ["Sb", "6c", 0, 0, 0.4243], ["Te", "6c", 0, 0, 0.1317], ["Te", "6c", 0, 0, 0.2898]], "relaxed_in": "r²SCAN+rVV10", "starting_structure": "a calculated one from the Alexandria database"}}, "ground_state": {"method": "r²SCAN+rVV10", "program": "dft", "energy_above_hull_meV_per_atom": 37, "magnetic_order": "none"}, "run_times": {"this_property": ["r²SCAN+rVV10 single point, 5 runs (7 atoms, 845 k-points): 11 to 21 s each on 16 vCPUs (AMD EPYC), summing to 73 s.", "r²SCAN+rVV10 single point, 2 runs (7 atoms, 169 k-points, cell with vacuum): 9 to 11 s each on 4 vCPUs (AMD EPYC).", "r²SCAN+rVV10 relaxation in a fixed cell, 3 runs (7 atoms, 169 k-points, cell with vacuum): from 7 s (4 steps) to 7 s (5 steps) on 16 vCPUs (AMD EPYC), summing to 21 s.", "r²SCAN+rVV10 single point with band energies (7 atoms, 169 k-points, bands at 77 k-points, cell with vacuum): 8 s on 16 vCPUs (AMD EPYC).", "Together these used 29 vCPU-minutes."]}}